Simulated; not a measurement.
{"material": "amorphous SiO₂/largely crystalline HfO₂ with an oxide layer of 75% Ho and 25% Ge", "family": "dipole layers between amorphous silica and largely crystalline hafnia", "design": {"dopant": "Ho", "codopant": "Ge", "share": 25}, "added_cations_1e14_per_cm2": {"Ge": 1.81, "Ho": 5.44}, "method": "Learned potentials made this structure. NEP89 quenched the two films, and PET-MAD relaxed them, and then, with every mass set to 25 u, melted the middle of the stack at 5000 K, held it at 3200 K for 4.5 ps, cooled it to 1400 K in 9 ps and then to 100 K, and relaxed it. r²SCAN in our DFT code at 500 eV (PAW, Γ point, dipole correction) then relaxed it for up to 12 steps, towards 0.12 eV/Å. Atoms tagged 0 stayed where the potentials put them, and those tagged 2 moved as one body. The undoped stacks' and crystalline oxides' values were calculated beforehand in our DFT code, with the same PAW files. A threshold shift is the vacuum step of a blank, which is the same stack with a layer of HfO₂, less this stack's. The learned potential is poor for open 4f shells, so it melted Y in place of Ho, and only the DFT relaxation tells the two apart. There Ho is trivalent, with its 4f electrons held in the core, so their levels are left out of the gap.", "check_against_measurements": "This method missed its check: for six elements, differences between mean shifts were 0.32 V off, where 0.25 was allowed and predicting no change gives 0.44. That supports a large change's direction, and not its size. The other quantities are unchecked. No measured shift was compared for Ge. No measured shift was compared for Ho.", "limits": "There is no silicon channel, gate metal or fixed charge, and the layer was put at the interface by hand. The potentials have no explicit long-range electrostatics. PET-MAD's energies favour large dipoles more than r²SCAN's do, so it probably exaggerates differences between layers. The slab's free faces can set its gap. The melt's height is fixed by an assumed volume for each oxide, which the added thickness mostly repeats.", "note": "This is one small glass. Its step scatters from glass to glass by 0.6 to 1.2 V, depending on the layer, so only the mean of many is a prediction. A state's shares are as our DFT code divides it among the atoms, and another division would give other shares.", "caution": "Some of these results are doubtful; see the notes after them.", "zero_of_the_shifts": "The blank only adds HfO₂ to HfO₂, which should shift nothing, yet its vacuum step lies 0.26 ± 0.05 V from that of the stack with no layer, for an unknown cause. So the zero of these shifts is unsure by about that much, and those from the blank were mostly more negative than the measured ones.", "threshold_shift_of_all_cells_V": {"mean": -0.332, "standard_error": 0.077, "cells": 127, "mean_from_the_stack_with_no_layer": -0.067}, "r2SCAN": {"vacuum_step_hafnia_less_silica_eV": -1.857, "slab_gap_eV": 4.193, "highest_filled_state_shares": {"O": 0.95, "Si": 0.03, "Hf": 0.0, "Ho": 0.02, "Ge": 0.0}, "lowest_empty_state_shares": {"O": 0.39, "Si": 0.0, "Hf": 0.61, "Ho": 0.0, "Ge": 0.0}, "threshold_shift_V": 0.08, "largest_force_left_eV_per_angstrom": 0.111, "dopants": {"Ge": {"effective_coordination_number": 3.93, "oxygen_bond_angstrom": 1.745, "share_of_its_oxygens_on_Si": 0.5, "share_of_its_oxygens_on_Hf": 0.25}, "Ho": {"effective_coordination_number": 5.76, "oxygen_bond_angstrom": 2.274, "share_of_its_oxygens_on_Si": 0.59, "share_of_its_oxygens_on_Hf": 0.52}}, "Si_O_Si_bridges": 39, "oxygens_on_one_Si": 18, "O_O_bonds": 0}, "structure_from_the_learned_potentials": {"cell_angstrom": [10.5, 10.5, 30.0], "elements": "O O Si O Si Si Si O O O O Si O O O O O O O Si O Si O Si O Si Si O O Si O Si O O O O O Si O O Si O Si Si O O Si O O O O Si Si O O O Si O Si O O O O O O O O Si O Si Si O O O O O Hf O O Hf Hf Hf O O Hf O O O O O Hf O O Hf Hf Hf Hf O O O O O Hf O Hf O O O Hf O O O O O O O Hf Hf Hf Hf Hf O Hf Hf O O O O O O Hf O O Hf O O O Hf O O Hf O O O O O Ho O O O O O Ho O Ho O Ho Ho Ge O O O Ho O Ge", "tags": "101011100100100101101010100100100100001110111010000001001110011101100010112121111111211222211212121111211221211222221111112121111111211112211111111111111111111111111", "positions_angstrom": [[3.47, 1.463, 10.318], [4.858, 1.587, 7.855], [5.081, 6.979, 9.67], [4.294, 5.002, 6.933], [2.117, 3.376, 14.042], [3.508, 2.251, 11.782], [0.498, 8.811, 13.84], [9.667, 4.363, 6.337], [8.791, 8.791, 8.481], [10.148, 8.394, 15.199], [9.619, 6.216, 8.001], [8.195, 3.984, 6.958], [4.658, 6.098, 10.942], [8.882, 0.385, 5.386], [7.023, 5.058, 6.602], [2.158, 2.386, 12.706], [2.601, 3.229, 6.122], [4.738, 1.654, 12.659], [7.409, 1.726, 10.243], [2.325, 1.642, 6.222], [4.706, 6.107, 17.179], [7.65, 1.052, 6.232], [9.987, 7.783, 10.37], [9.894, 7.629, 8.737], [5.725, 9.244, 12.598], [5.708, 5.776, 7.19], [1.197, 8.036, 6.461], [1.446, 7.61, 13.322], [0.794, 8.129, 8.059], [0.125, 5.529, 6.907], [5.955, 8.225, 10.167], [8.999, 10.402, 8.486], [2.305, 1.253, 7.825], [7.123, 6.088, 15.919], [0.942, 1.291, 5.48], [7.701, 0.554, 7.784], [5.988, 5.991, 8.778], [3.509, 1.893, 8.732], [7.901, 9.35, 11.331], [9.664, 5.021, 16.065], [5.146, 4.597, 11.286], [0.524, 9.231, 5.609], [6.643, 8.324, 11.643], [5.808, 9.811, 15.983], [1.646, 4.924, 13.882], [8.339, 3.732, 8.555], [7.597, 3.89, 12.732], [3.242, 3.494, 8.742], [4.696, 9.592, 7.298], [5.389, 7.23, 6.528], [7.774, 2.646, 6.179], [4.857, 0.524, 6.597], [4.173, 8.086, 7.206], [8.312, 3.97, 11.28], [3.883, 7.493, 8.7], [3.593, 0.827, 5.613], [7.553, 3.291, 9.961], [7.05, 9.436, 15.006], [8.135, 4.89, 15.486], [1.544, 5.079, 7.567], [6.196, 0.616, 5.698], [10.14, 9.303, 12.531], [6.022, 3.88, 10.119], [0.98, 2.597, 14.995], [0.556, 6.672, 5.84], [9.659, 10.5, 10.028], [3.771, 3.817, 11.486], [10.387, 0.167, 5.966], [2.803, 8.039, 6.345], [2.924, 4.26, 7.337], [9.513, 9.211, 11.049], [10.269, 0.291, 7.576], [5.077, 2.741, 21.382], [8.58, 0.972, 21.773], [6.15, 4.498, 22.79], [5.631, 7.766, 18.812], [1.875, 6.244, 23.767], [5.096, 6.252, 21.392], [2.265, 0.673, 16.652], [1.624, 6.262, 20.077], [6.718, 6.255, 18.08], [3.768, 1.319, 17.763], [2.256, 5.966, 18.163], [8.541, 8.017, 21.794], [9.56, 0.996, 23.545], [3.104, 7.905, 19.962], [6.665, 9.836, 17.378], [6.148, 0.998, 22.797], [8.346, 2.746, 23.892], [3.204, 7.996, 23.728], [7.038, 6.25, 22.172], [1.547, 8.519, 17.942], [3.207, 4.541, 20.086], [1.875, 9.742, 23.77], [4.069, 7.962, 21.865], [7.038, 2.747, 22.172], [1.618, 2.697, 20.002], [8.344, 6.24, 23.887], [7.733, 6.302, 20.09], [2.476, 2.941, 18.163], [10.221, 6.251, 19.112], [0.618, 0.88, 20.292], [9.562, 4.496, 23.532], [4.142, 6.44, 13.791], [6.72, 2.879, 18.242], [3.2, 0.994, 23.718], [0.123, 2.738, 22.829], [3.899, 9.752, 18.213], [7.038, 9.748, 22.175], [8.527, 4.531, 21.812], [2.628, 6.285, 21.93], [8.344, 9.742, 23.898], [0.122, 6.243, 22.831], [0.122, 9.742, 22.84], [6.148, 7.998, 22.799], [0.835, 4.491, 24.605], [4.178, 4.501, 21.91], [4.043, 1.024, 21.835], [5.748, 9.726, 19.15], [9.196, 4.563, 19.88], [3.862, 4.56, 18.148], [2.284, 7.027, 15.846], [9.56, 7.996, 23.541], [9.131, 8.001, 19.759], [3.202, 4.498, 23.717], [10.018, 0.782, 16.039], [5.749, 4.603, 18.964], [2.648, 9.742, 21.855], [4.903, 3.018, 17.136], [7.708, 2.763, 20.168], [3.495, 7.792, 17.477], [5.108, 9.747, 21.176], [0.835, 0.996, 24.614], [9.138, 1.01, 19.738], [5.587, 1.281, 18.912], [10.192, 2.831, 19.011], [0.571, 8.107, 20.536], [1.874, 2.743, 23.765], [0.834, 7.99, 24.612], [7.591, 9.752, 20.138], [1.695, 9.57, 19.696], [0.679, 4.478, 20.614], [8.475, 7.634, 17.803], [2.598, 2.679, 21.885], [8.248, 1.493, 17.908], [9.806, 9.76, 18.84], [6.636, 0.741, 11.978], [8.306, 4.784, 13.872], [6.027, 4.442, 12.674], [4.758, 8.563, 15.934], [7.485, 3.414, 15.979], [8.159, 4.471, 18.158], [5.46, 2.618, 14.744], [7.082, 7.021, 12.416], [9.681, 2.844, 16.806], [7.362, 2.365, 13.284], [8.74, 9.594, 16.621], [5.967, 7.383, 14.25], [1.136, 0.835, 15.382], [3.08, 1.044, 19.86], [3.524, 3.352, 14.788], [1.401, 10.145, 14.168], [0.32, 6.838, 16.87], [5.078, 0.753, 15.882], [2.491, 6.473, 14.165]]}, "structure_after_r2SCAN": {"cell_angstrom": [10.5, 10.5, 30.0], "elements": "O O Si O Si Si Si O O O O Si O O O O O O O Si O Si O Si O Si Si O O Si O Si O O O O O Si O O Si O Si Si O O Si O O O O Si Si O O O Si O Si O O O O O O O O Si O Si Si O O O O O Hf O O Hf Hf Hf O O Hf O O O O O Hf O O Hf Hf Hf Hf O O O O O Hf O Hf O O O Hf O O O O O O O Hf Hf Hf Hf Hf O Hf Hf O O O O O O Hf O O Hf O O O Hf O O Hf O O O O O Ho O O O O O Ho O Ho O Ho Ho Ge O O O Ho O Ge", "tags": "101011100100100101101010100100100100001110111010000001001110011101100010112121111111211222211212121111211221211222221111112121111111211112211111111111111111111111111", "positions_angstrom": [[3.521, 1.458, 10.312], [4.858, 1.587, 7.855], [5.099, 6.999, 9.648], [4.294, 5.002, 6.933], [2.234, 3.535, 13.867], [3.637, 2.243, 11.754], [0.678, 8.992, 13.663], [9.667, 4.363, 6.337], [8.791, 8.791, 8.481], [10.308, 8.597, 15.008], [9.619, 6.216, 8.001], [8.195, 3.984, 6.958], [4.693, 6.114, 10.921], [8.882, 0.385, 5.386], [7.023, 5.058, 6.602], [2.277, 2.391, 12.665], [2.601, 3.229, 6.122], [4.891, 1.699, 12.637], [7.432, 1.721, 10.372], [2.325, 1.642, 6.222], [4.942, 6.469, 16.855], [7.65, 1.052, 6.232], [10.01, 7.819, 10.37], [9.894, 7.629, 8.737], [5.712, 9.209, 12.52], [5.708, 5.776, 7.19], [1.197, 8.036, 6.461], [1.537, 7.764, 13.05], [0.794, 8.129, 8.059], [0.125, 5.529, 6.907], [6.019, 8.236, 10.084], [8.999, 10.402, 8.486], [2.305, 1.253, 7.825], [7.335, 6.358, 15.64], [0.942, 1.291, 5.48], [7.701, 0.554, 7.784], [5.988, 5.991, 8.778], [3.509, 1.893, 8.732], [7.956, 9.356, 11.36], [9.887, 5.273, 15.811], [5.221, 4.625, 11.261], [0.524, 9.231, 5.609], [6.674, 8.341, 11.56], [5.96, 10.173, 15.595], [1.705, 5.05, 13.598], [8.339, 3.732, 8.555], [7.755, 3.979, 12.636], [3.242, 3.494, 8.742], [4.696, 9.592, 7.298], [5.389, 7.23, 6.528], [7.774, 2.646, 6.179], [4.857, 0.524, 6.597], [4.173, 8.086, 7.206], [8.409, 4.029, 11.172], [3.883, 7.493, 8.7], [3.593, 0.827, 5.613], [7.587, 3.258, 9.957], [7.198, 10.107, 14.554], [8.355, 5.154, 15.249], [1.544, 5.079, 7.567], [6.196, 0.616, 5.698], [10.264, 9.531, 12.43], [6.072, 3.887, 10.102], [1.118, 2.794, 14.86], [0.556, 6.672, 5.84], [9.653, 10.549, 10.0], [3.867, 3.824, 11.494], [10.387, 0.167, 5.966], [2.803, 8.039, 6.345], [2.924, 4.26, 7.337], [9.555, 9.266, 11.01], [10.269, 0.291, 7.576], [5.354, 3.051, 21.05], [8.87, 1.278, 21.437], [6.428, 4.809, 22.456], [5.958, 8.052, 18.615], [2.153, 6.555, 23.433], [5.374, 6.556, 21.077], [2.38, 0.91, 16.514], [1.879, 6.578, 19.767], [6.978, 6.56, 17.81], [3.984, 1.636, 17.447], [2.484, 6.271, 17.848], [8.821, 8.348, 21.454], [9.838, 1.306, 23.211], [3.384, 8.167, 19.641], [6.811, 10.033, 16.99], [6.427, 1.308, 22.463], [8.624, 3.056, 23.558], [3.483, 8.307, 23.394], [7.316, 6.561, 21.838], [1.756, 8.786, 17.631], [3.469, 4.875, 19.764], [2.154, 10.052, 23.436], [4.358, 8.264, 21.54], [7.317, 3.057, 21.838], [1.855, 2.974, 19.674], [8.622, 6.55, 23.553], [8.008, 6.594, 19.795], [2.726, 3.264, 17.863], [10.472, 6.556, 18.822], [0.87, 1.119, 19.875], [9.84, 4.807, 23.198], [4.198, 6.476, 13.576], [6.946, 3.191, 17.929], [3.479, 1.304, 23.384], [0.402, 3.048, 22.495], [4.076, 10.016, 17.97], [7.317, 10.058, 21.841], [8.803, 4.824, 21.487], [2.902, 6.594, 21.607], [8.622, 10.052, 23.564], [0.401, 6.554, 22.497], [0.401, 10.052, 22.506], [6.426, 8.308, 22.465], [1.114, 4.802, 24.271], [4.451, 4.81, 21.575], [4.327, 1.337, 21.513], [5.985, 10.008, 18.819], [9.458, 4.85, 19.556], [4.095, 4.892, 17.827], [2.411, 7.256, 15.532], [9.839, 8.307, 23.207], [9.408, 8.327, 19.422], [3.481, 4.808, 23.383], [10.158, 0.991, 15.738], [5.972, 4.918, 18.65], [2.925, 10.049, 21.517], [5.133, 3.348, 16.828], [7.958, 3.06, 19.844], [3.643, 8.091, 17.1], [5.37, 10.057, 20.857], [1.113, 1.307, 24.28], [9.37, 1.281, 19.376], [5.815, 1.562, 18.551], [10.432, 3.111, 18.67], [0.845, 8.468, 20.166], [2.152, 3.053, 23.431], [1.112, 8.301, 24.278], [7.815, 10.092, 19.818], [2.096, 9.886, 19.355], [0.938, 4.761, 20.281], [8.718, 7.878, 17.475], [2.865, 2.983, 21.551], [8.441, 1.783, 17.582], [9.885, 10.053, 18.403], [6.82, 0.712, 12.201], [8.522, 4.961, 13.652], [6.145, 4.488, 12.644], [4.926, 8.904, 15.562], [7.677, 3.702, 15.766], [8.393, 4.787, 17.869], [5.597, 2.946, 14.542], [7.095, 7.04, 12.346], [9.871, 3.076, 16.493], [7.542, 2.495, 13.27], [8.885, 9.859, 16.304], [5.926, 7.455, 14.105], [1.305, 1.012, 15.185], [3.343, 1.358, 19.55], [3.622, 3.601, 14.643], [1.659, 10.262, 14.039], [0.473, 7.096, 16.618], [5.156, 1.073, 15.649], [2.54, 6.59, 13.882]]}, "notes_on_the_results": {"known_limit": "Where our DFT code holds a lanthanide's 4f shell in the core, it uses pslibrary's PAW files with an added f projector. That projector was set by agreement with VASP, so a repeat in VASP isn't wholly independent. "}, "run_times": ["melt and quench of 2 cells with the learned potential PET-MAD, 64 runs (165 atoms): 2,125 to 6,753 s each on 4 vCPUs (AMD EPYC, Intel Xeon).", "r²SCAN relaxation in our DFT code, 128 runs (165 atoms): 125 to 867 s each on 16 vCPUs (AMD EPYC, Intel Xeon).", "HSE06 single point in our DFT code, 4 runs (165 atoms): 452 to 1,089 s each on 16 vCPUs (AMD EPYC, Intel Xeon)."]}